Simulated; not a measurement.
{"formula": "MgIr5Ga4", "space_group": "P4/mmm", "property": "orbital make-up of the electronic states", "method": {"name": "r²SCAN, with Löwdin's projections of the states", "program": "our DFT code", "known_error": "In our tests on 61 crystals, our DFT code and VASP agreed within 0.05 eV on a centre and 1 point on a share nine times in ten, but another choice of orbitals often changes a share by 10 to 60% of itself, and typically moves a centre by 0.1 eV, or by 0.3 for an early metal's d and 0.7 for a metal's p."}, "notes": ["Our DFT code projects the states on free atoms' orbitals, made orthogonal by Löwdin's method, and our own script averages over energy, so counts and shares are approximate.", "A shell's centre is the mean energy of the middle 80% of its filled states, over all its element's atoms, and its marks are the means around their 10% and 90% points. Its count includes its share of the bonds, so a formally empty shell has one too.", "Energies are from the Fermi level, and states are counted down to −12 eV, or −17 for Ga 4s and Ga 4p. A shell may have gaps between its marks, so its centre is a mean and needn't be a level. Weight in a distant band can pull a mark far out, and the centre too.", "Densities of states are of both spins, and are converged to about 5%, except beside narrow peaks and in dips. Those at the Fermi level are averaged over about 0.1 eV, so beside a steep edge they take in its tail.", "The rest of the states lies in shells that aren't named, such as most elements' outer s, or in no orbital, as between the atoms. Most metals' empty p shells aren't projected on, so their neighbours' counts and shares take in part of that weight.", "These states are calculated without spin–orbit coupling, which would split Ir 5d."], "values": {"filled_shells": {"Ir 5d": {"electrons_per_atom": 8.2, "centre_eV": -3.28, "lower_mark_eV": -6.0, "upper_mark_eV": -1.4}, "Ga 4s": {"electrons_per_atom": 1.0, "centre_eV": -8.5, "lower_mark_eV": -11.1, "upper_mark_eV": -4.7}, "Ga 4p": {"electrons_per_atom": 2.2, "centre_eV": -5.29, "lower_mark_eV": -9.5, "upper_mark_eV": -1.9}}, "states_at_the_fermi_level_per_eV_per_atom": 0.15, "mean_states_per_eV_per_atom_in_ranges_from_the_fermi_level": {"−1.5 to 0 eV": 0.37, "−0.3 to 0 eV": 0.16, "0 to 0.3 eV": 0.15, "0 to 1.5 eV": 0.4}, "shares_at_the_fermi_level_percent": {"Ir 5d": 60, "Ga 4p": 15, "Ga 4s": 11, "the rest": 14}, "states_at_the_fermi_level_per_eV_per_atom_of_its_element": {"Ir 5d": 0.19, "Ga 4s": 0.043, "Ga 4p": 0.056}}, "structure": {"cell": {"a": 3.035, "c": 15.172}, "sites": [["Mg", "1a", 0, 0, 0], ["Ir", "1d", 0.5, 0.5, 0.5], ["Ir", "2h", 0.5, 0.5, 0.1076], ["Ir", "2h", 0.5, 0.5, 0.3028], ["Ga", "2g", 0, 0, 0.1979], ["Ga", "2g", 0, 0, 0.3995]], "relaxed_in": "r²SCAN", "starting_structure": "a calculated one from the Alexandria database"}, "ground_state": {"method": "r²SCAN", "program": "our DFT code", "energy_above_hull_meV_per_atom": 32, "magnetic_order": "none"}, "notes_on_the_results": {"notes": ["Within 1.5 eV of the Fermi level the density of states, per eV and atom and averaged over about 0.1 eV, is highest (0.94) at the lower end of that range. Within 1.5 eV of the Fermi level it is lowest (0.14) at +0.15 eV."]}, "run_times": {"this_property": ["Our DFT code, r²SCAN single point with density of states (10 atoms, 432 k-points, 2,420-point k-mesh for the density of states): 21 s on 16 vCPUs (Intel Xeon)."]}}